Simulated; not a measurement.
{"formula": "Ba4Pb2Zn4B14O31", "space_group": "P1", "property": "elastic stiffness", "method": {"name": "r²SCAN, from the stresses under strains of about 1% with the atoms relaxed, at 0 K", "program": "dft", "known_error": "In our tests of r²SCAN on semiconductors and insulators without moments, the bulk modulus was typically 6% from the measured one (167 crystals), and the shear modulus 4%, mostly too high (57)."}, "notes": ["The constants are the independent ones, in Voigt's notation, with x along a and y in the plane of a and b.", "The first three moduli are a polycrystal's, as Hill's means of Reuss's and Voigt's bounds, and they give the sound speeds and the Debye temperature. The hydrostatic bulk modulus is a single crystal's, in the limit of zero pressure. The minimum conductivity is Cahill's estimate of what vibrations alone would carry in the same solid fully disordered, at high temperature, and isn't the crystal's.", "An elastically stable crystal can still have unstable vibrations.", "The values leave out spin–orbit coupling.", "The remaining notes are on the crystal's structure and ground state.", "The gap in r²SCAN is typically 20 to 30% too narrow, by our tests.", "With spin–orbit coupling a gap in r²SCAN is usually too narrow, so it needn't be nearer the real one than the gap without."], "caution": "Some of these results are doubtful; see the notes after them.", "structure": {"cell": {"a": 7.021, "b": 7.063, "c": 16.114, "alpha": 79.03, "beta": 82.62, "gamma": 60.36}, "sites": [["Ba", "1a", 0, 0, 0], ["Ba", "1a", 0.0173, 0.5665, 0.2492], ["Ba", "1a", 0.2805, 0.4159, 0.837], ["Ba", "1a", 0.7466, 0.1512, 0.3991], ["Pb", "1a", 0.431, 0.0267, 0.616], ["Pb", "1a", 0.6815, 0.4341, 0.6222], ["Zn", "1a", 0.067, 0.4772, 0.4699], ["Zn", "1a", 0.3509, 0.2845, 0.0743], ["Zn", "1a", 0.6619, 0.2845, 0.1733], ["Zn", "1a", 0.9578, 0.0899, 0.7819], ["B", "1a", 0.1161, 0.5362, 0.6315], ["B", "1a", 0.1263, 0.9665, 0.2141], ["B", "1a", 0.2413, 0.7678, 0.4169], ["B", "1a", 0.3597, 0.044, 0.4248], ["B", "1a", 0.3768, 0.0835, 0.2616], ["B", "1a", 0.3916, 0.919, 0.8274], ["B", "1a", 0.5024, 0.8721, 0.0155], ["B", "1a", 0.5124, 0.6952, 0.2337], ["B", "1a", 0.6298, 0.6465, 0.4238], ["B", "1a", 0.6397, 0.4833, 0.9874], ["B", "1a", 0.6606, 0.5243, 0.8238], ["B", "1a", 0.7813, 0.7981, 0.8325], ["B", "1a", 0.8879, 0.6009, 0.0366], ["B", "1a", 0.9412, 0.9554, 0.6248], ["O", "1a", 0.078, 0.5652, 0.0642], ["O", "1a", 0.083, 0.7273, 0.3994], ["O", "1a", 0.0883, 0.7348, 0.6492], ["O", "1a", 0.1536, 0.1107, 0.2495], ["O", "1a", 0.1866, 0.0852, 0.8373], ["O", "1a", 0.1923, 0.9701, 0.4342], ["O", "1a", 0.3037, 0.3544, 0.6618], ["O", "1a", 0.3059, 0.7565, 0.2063], ["O", "1a", 0.3247, 0.1905, 0.4848], ["O", "1a", 0.336, 0.0792, 0.0166], ["O", "1a", 0.3683, 0.1588, 0.3408], ["O", "1a", 0.4099, 0.2319, 0.1947], ["O", "1a", 0.4397, 0.722, 0.8066], ["O", "1a", 0.4595, 0.6004, 0.4173], ["O", "1a", 0.4691, 0.7183, 0.9884], ["O", "1a", 0.5469, 0.8482, 0.2607], ["O", "1a", 0.5629, 0.9653, 0.8328], ["O", "1a", 0.5809, 0.8458, 0.4429], ["O", "1a", 0.6044, 0.3346, 0.0537], ["O", "1a", 0.6515, 0.4082, 0.9078], ["O", "1a", 0.6773, 0.4866, 0.2336], ["O", "1a", 0.6986, 0.3779, 0.764], ["O", "1a", 0.7087, 0.8124, 0.0424], ["O", "1a", 0.7624, 0.0444, 0.5769], ["O", "1a", 0.8293, 0.5965, 0.8153], ["O", "1a", 0.8351, 0.4784, 0.4157], ["O", "1a", 0.8615, 0.4554, 0.0018], ["O", "1a", 0.9338, 0.0024, 0.189], ["O", "1a", 0.9411, 0.8382, 0.8487], ["O", "1a", 0.967, 0.5333, 0.5862], ["O", "1a", 0.9858, 0.0977, 0.657]], "relaxed_in": "r²SCAN", "starting_structure": "a calculated one from the Materials Project"}, "values": {"bulk_modulus_GPa": 57.4, "shear_modulus_GPa": 29.1, "young_modulus_GPa": 74.8, "poisson_ratio": 0.28, "elastically_stable": true, "elastic_constants_GPa": {"C11": 135, "C12": 43.1, "C13": 23.8, "C22": 158, "C23": 19.0, "C33": 90.8, "C44": 16.4, "C55": 16.9, "C66": 42.0, "C14": -0.6, "C15": 16.1, "C16": -5.0, "C24": 11.6, "C25": 0.9, "C26": -6.3, "C34": -0.2, "C35": 6.7, "C36": 5.5, "C45": 2.0, "C46": 4.1, "C56": -3.5}, "density_g_per_cm3": 4.56, "hydrostatic_bulk_modulus_GPa": 53.0, "bulk_modulus_bounds_GPa": [53.0, 61.7], "shear_modulus_bounds_GPa": [23.4, 34.9], "universal_anisotropy_index": 2.6, "bulk_over_shear_modulus": 1.97, "young_moduli_along_x_y_z_GPa": [105, 129, 82.6], "linear_compressibilities_along_x_y_z_per_TPa": [5.63, 3.75, 9.48], "longitudinal_sound_speed_km_per_s": 4.59, "transverse_sound_speed_km_per_s": 2.53, "mean_sound_speed_km_per_s": 2.82, "debye_temperature_K": 362, "minimum_lattice_thermal_conductivity_W_per_m_K": 1.0}, "ground_state": {"method": "r²SCAN", "program": "dft", "energy_above_hull_meV_per_atom": 0, "magnetic_order": "none"}, "notes_on_the_results": {"notes": ["The crystal is so anisotropic that its polycrystal's shear modulus, and what follows from that, is only a rough guide.", "The remaining notes are on the crystal's structure and ground state.", "The ground state's band edges weren't searched for again with spin–orbit coupling, so its gap with that may be too wide."]}, "run_times": {"this_property": ["r²SCAN relaxation in a fixed cell for the elastic constants, 13 runs (55 atoms, 32 k-points): from 75 s (3 steps) to 4.2 min (9 steps) on 16 vCPUs (Intel Xeon), summing to 39 min."]}}